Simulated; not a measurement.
{"formula": "BiNiO3", "space_group": "P-1", "property": "refractive index and optical absorption", "method": {"name": "r²SCAN+U by independent particles, moved to HSE06's gap, without excitons, local fields, phonons or spin–orbit coupling", "program": "dft", "known_error": "We have no test on magnets, and in our tests on 54 other crystals with direct gaps over 1.2 eV, it missed the refractive index measured below the gap by 3% on average."}, "notes": ["In a magnet one shift for all transitions is crude, and those within an ion's own shell, which colour many such crystals, are missing. If p, d or f levels of Bi form a band edge, spin–orbit coupling mixes them, which can brighten a weak or forbidden transition, though not one that parity forbids.", "The onsets share the error of HSE06's gap. In our tests on 44 magnetic insulators of 3d metals, HSE06 missed the measured gap, mostly an edge of absorption, by 0.7 eV on average, and was usually too wide.", "Coordinates of k are in the reciprocal axes of the conventional cell.", "The remaining notes are on the crystal's structure and ground state.", "The measured crystal that matches it was made under high pressure, and may be only metastable at normal pressure.", "In our tests on oxides of divalent Mn or Ni, the gap in r²SCAN with a U was mostly too narrow, by up to 1.8 eV.", "r²SCAN+U can choose the wrong magnetic order, or give one to a crystal that really has none."], "caution": "Some of these results are doubtful; see the notes after them.", "structure": {"cell": {"a": 5.403, "b": 5.666, "c": 7.735, "alpha": 87.88, "beta": 90.05, "gamma": 88.28}, "sites": [["Bi", "2i", 0.0087, 0.445, 0.2311], ["Bi", "2i", 0.4891, 0.9406, 0.2774], ["Ni", "1a", 0, 0, 0], ["Ni", "1b", 0, 0, 0.5], ["Ni", "1e", 0.5, 0.5, 0], ["Ni", "1h", 0.5, 0.5, 0.5], ["O", "2i", 0.1434, 0.965, 0.7494], ["O", "2i", 0.1658, 0.6719, 0.0306], ["O", "2i", 0.2152, 0.7302, 0.4128], ["O", "2i", 0.3169, 0.1658, 0.086], ["O", "2i", 0.3281, 0.1874, 0.4566], ["O", "2i", 0.3933, 0.422, 0.7589]], "relaxed_in": "r²SCAN+U (U = 2.4 eV on Ni)", "starting_structure": "a measured one from the Crystallography Open Database"}, "values": {"refractive_index_at_long_wavelengths": 2.64, "electronic_permittivity": 6.98, "refractive_index_at_589_nm": 3.22, "refractive_index_at_589_nm_by_polarisation": {"at 17° from a": 2.96, "at 12° from c": 3.26, "at 17° from b": 3.42}, "birefringence_at_long_wavelengths": 0.19, "birefringence_at_589_nm": 0.461, "abbe_number": null, "onset_of_direct_absorption_at_1_per_μm_eV": 1.83, "onset_above_band_gap_eV": 0.3, "onset_of_direct_absorption_at_10_per_μm_eV": 1.89, "direct_absorption_at_589_nm_per_μm": 20, "efficiency_of_an_ideal_solar_cell_0.5_μm_thick_by_direct_absorption_percent": 21.0}, "ground_state": {"method": "r²SCAN+U", "program": "dft", "energy_above_hull_meV_per_atom": 25, "magnetic_order": "ferrimagnetic"}, "notes_on_the_results": {"notes": ["Every transition is moved up by 0.73 eV, which makes the least direct gap 1.83 eV, as in HSE06. The band gap in HSE06 is 1.52 eV, and without phonons nothing is absorbed between the two.", "The transition across r²SCAN+U's least direct gap, at a point near k = (−0.05, 0.43, 0.24), is weak: its Kane energy 2|p|²/m is 0.04 eV, as a mean over polarisations. No transition at that point up to 3.0 eV higher has a mean Kane energy of 1 eV. But absorption is strong just above that gap, so the transition across the least direct gap doesn't describe the edge.", "The polarisations' onsets lie close together: their spread, from where one reaches 1 per μm to where all do, is 0.01 eV.", "Up to 9 eV, the mean ε₂, smoothed, has peaks of 6.0 at 2.2 eV and 6.6 at 7.5 eV.", "Light of 589 nm lies above the direct gap, so the index there is the real part of a complex one, which we haven't tested and which can change fast with the wavelength. The mean index doesn't rise from 656 nm to 486, where it is 3.64 and 2.46, so it has no Abbe number.", "Sunlight (AM1.5G) offers 28.3 mA/cm² above the band gap of 1.52 eV, of which a film 500 nm thick on a mirror, with no reflection at its front, absorbs 18.8. With only the radiative loss of a perfect absorber with that gap, a film's efficiency would be 21.0%. That counts only direct absorption. With so indirect a gap a real film also absorbs with a phonon's help, as silicon does, and could be far more efficient.", "The remaining notes are on the crystal's structure and ground state.", "Its opposed Ni moments are equal, as in an antiferromagnet, and it counts as ferrimagnetic only because no symmetry relates their sites."]}, "run_times": {"this_property": ["HSE06 single point with band energies (20 atoms, 32 k-points, bands at 4 k-points, spin-polarised): 5.0 min on 16 vCPUs (AMD EPYC).", "r²SCAN+U single point with independent-particle optics, 2 runs (20 atoms, 168 k-points, spin-polarised): 74 s (1 k-point for the optics, 46 empty bands) and 27 min (75 empty bands) on 16 vCPUs (AMD EPYC).", "Together these used 8.9 vCPU-hours."]}}